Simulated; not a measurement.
{"film": "borosilicate glass with four B to 15 Si", "guest": "Bi", "method": "Plane-wave PAW DFT in our DFT code, at Γ, in fixed periodic cells with one added atom of the guest. Many starts were proposed by a learned potential, and r²SCAN found every structure here, with a cutoff of 330 eV, coarse grids and a held total spin. Energies are single points at those structures, with a free spin and the program's search for lower electronic states, in r²SCAN, r²SCAN+rVV10 and PBEsol at 570 eV, and in HSE06 and DD-PBE0 at 510 eV. (The cutoffs are smooth, and the program's warnings quote their upper ends, 10% higher.) Another method may prefer another site, spin or path than r²SCAN's. DD-PBE0 is PBE0 with 1/ε∞ of exact exchange, here 0.47. A full shell with a wide gap was tested for a magnetic state only in r²SCAN. There is no spin–orbit coupling, and no thermal or zero-point term. A cell's highest filled and lowest empty Kohn–Sham levels are given where they lie at the guest, shifted for its images, which can put them outside the gap.", "cells": "The film is modelled by 5 periodic cells, with no surface, which were chosen from 12 for a low energy and a wide gap. Each was built from chosen groups, with no dangling bond, by Wooten, Winer and Weaire's bond switching on our own rough springs, at a chosen 2.12 g/cm³, so its chemistry is assumed, and a deposited film has more defects. The learned potential PET-MAD-S 1.6 then relaxed each, with or without a brief anneal, and kept whichever of 40 or more local disturbances lowered it, and r²SCAN+rVV10 relaxed it to zero stress. This record uses 2 of them.", "check_against_measurements": "We found no measured energy of solution or charge level to check these against. Ten ions' bonds in silica, two silicate glasses and As₂Se₃ were a mean of 3.7% from those in X-ray absorption, and mostly too long, which missed our mark of 3%. The measured ions have compensating charges nearby, which these lack, and six are in a glass of another composition.", "known_errors": "Cells scatter by a median 0.14 eV, and in 10 trials another seed's first search moved the stablest energy by a mean of 0.15 eV (each about 6% of a typical one), and at worst by 0.65 eV. In cells four times as large, 9 energies at charge +1 moved by a mean of 0.02 eV (about 1%), 16 at +2 by 0.10 eV (2%), and 10 at higher charges by 0.25 eV (5%), and at worst by 0.53 eV. About a tenth of charged sites have a potential that is centred away from the guest, and can be further off. VASP's r²SCAN, at the same structures, differed from 21 energies of solution by a mean of 0.04 eV (1.5%). A search twice as hard found a site over 0.1 eV lower for 16 of 81 charges, and ended that much higher for 3. Real films have rarer and deeper sites, and other defects, than a few small cells do, and their density may differ.", "film_alone": {"atoms_in_a_cell": {"Si": 30, "B": 8, "O": 72}, "density_g_per_cm3": 2.11, "r²SCAN_permittivity_at_Γ_as_a_median_of_three_cells": {"static": 3.62, "optical": 2.11}, "gap_at_Γ_eV": {"r²SCAN": 6.36, "r²SCAN+rVV10": 6.22, "PBEsol": 5.68, "HSE06": 7.48, "DD-PBE0": 10.54}}, "definitions": "An energy of solution is that of moving one atom from its own crystal (rhombohedral Bi, relaxed in each semilocal method on a dense mesh), or from the vacuum, to the lowest site found in a cell. Any electrons go to or from the middle of that method's gap. A real contact sets another Fermi level, and each eV higher adds the charge × 1 eV, so a negative energy needn't mean that the metal dissolves. A charge is the whole cell's, and needn't be the guest's oxidation state. Its images are corrected by Kumagai and Oba's scheme. Charges from −1 to +3 were tried. A learned potential relaxed over 100 starts in a cell, in its voids and its bonds, and at each charge r²SCAN relaxed the lowest few and some others. The guest replaces no atom, so a slow reaction with the film could end lower. A charge has values only if r²SCAN leaves no loose electron, hole or spin in the film in at least half of the cells, though the film's own bonds may take up or give a pair of electrons. A level under 0 or over the gap lies in a band. Two of the film's atoms count as bonded up to 0.33 Å over their covalent radii's sum, unless both are Si, Ge, B or P and they share two or more N, O or C neighbours. A bond is listed as broken or made only if their distance also changes by over 0.5 Å, and a metal's contacts with metals, Si or Ge aren't listed.", "stablest_charge_at_mid-gap": {"r²SCAN": "0", "r²SCAN+rVV10": "0", "PBEsol": "0", "HSE06": "0", "DD-PBE0": "+1"}, "its_mean_energy_of_solution_eV": {"from_its_crystal": {"r²SCAN": 2.18, "r²SCAN+rVV10": 2.06, "PBEsol": 2.88}, "from_the_free_atom": {"r²SCAN": -0.1, "r²SCAN+rVV10": -0.48, "PBEsol": -0.02, "HSE06": 0.16, "DD-PBE0": 0.04}}, "references'_moments_μB": {"the_free_atom": 3.0}, "mean_charge_levels_over_the_valence_edge_eV": {"r²SCAN": {"+3/+2": -0.25, "+2/+1": 1.45, "+1/0": 2.65, "0/−1": 5.38}, "r²SCAN+rVV10": {"+3/+2": -0.25, "+2/+1": 1.47, "+1/0": 2.65, "0/−1": 5.34}, "PBEsol": {"+3/+2": -0.18, "+2/+1": 1.43, "+1/0": 2.65, "0/−1": 4.66}, "HSE06": {"+3/+2": 0.59, "+2/+1": 2.28, "+1/0": 3.58, "0/−1": 6.3}, "DD-PBE0": {"+3/+2": 2.19, "+2/+1": 3.94, "+1/0": 5.39, "0/−1": 8.38}}, "methods_agree_on": {"the_stablest_charge": false, "the_sign_from_its_crystal": true, "the_sign_from_the_free_atom": false}, "by_charge": {"−1": {"mean_from_its_crystal_eV": {"r²SCAN": 4.38, "r²SCAN+rVV10": 4.3, "PBEsol": 4.7}, "mean_from_the_free_atom_eV": {"r²SCAN": 2.1, "r²SCAN+rVV10": 1.75, "PBEsol": 1.79, "HSE06": 2.72, "DD-PBE0": 3.27}, "r²SCAN_lowest_sites": {"cell 1": {"from_its_crystal_eV": 4.47, "charge_correction_in_that_eV": 0.46, "film's_bonds_changed": "none", "neighbours_Å": "B 2.56", "guest's_Bader_charge_e": -0.12, "cell's_moment_μB": 2.0, "guest's_Hirshfeld_moment_μB": 1.66, "highest_filled_level": {"over_the_film's_valence_edge_eV": 4.94, "share_on_the_guest": 0.73}, "lowest_empty_level": {"over_the_film's_valence_edge_eV": 6.84, "share_on_the_guest": 0.7}, "atoms_within_3.6_Å_of_the_guest_xyz": "B -2.32 -0.94 -0.53; O -2.65 -0.28 -1.77; O -0.72 -2.96 1.29; O -2.25 2.26 -1.00; O -3.28 -0.53 0.51; O 0.13 -3.17 -1.20; O -2.34 -2.38 -0.74; Si -1.15 -3.29 -0.23; O -0.84 3.36 0.94"}, "cell 2": {"from_its_crystal_eV": 4.3, "charge_correction_in_that_eV": 0.46, "film's_bonds_changed": "none", "neighbours_Å": "B 2.54", "guest's_Bader_charge_e": -0.18, "cell's_moment_μB": 2.0, "guest's_Hirshfeld_moment_μB": 1.67, "highest_filled_level": {"over_the_film's_valence_edge_eV": 4.8, "share_on_the_guest": 0.48}, "lowest_empty_level": {"over_the_film's_valence_edge_eV": 6.63, "share_on_the_guest": 0.68}, "atoms_within_3.6_Å_of_the_guest_xyz": "B -0.30 -2.51 -0.11; O -1.72 -2.47 0.09; O 0.00 -3.09 -1.40; O 0.37 -3.25 0.95; O 1.00 0.80 -3.21; O 3.07 -0.01 1.85"}}}, "0": {"mean_from_its_crystal_eV": {"r²SCAN": 2.18, "r²SCAN+rVV10": 2.06, "PBEsol": 2.88}, "mean_from_the_free_atom_eV": {"r²SCAN": -0.1, "r²SCAN+rVV10": -0.48, "PBEsol": -0.02, "HSE06": 0.16, "DD-PBE0": 0.16}, "r²SCAN_lowest_sites": {"cell 1": {"from_its_crystal_eV": 2.22, "film's_bonds_changed": "none", "neighbours_Å": "none (the nearest is O at 3.60)", "guest's_Bader_charge_e": 0.12, "cell's_moment_μB": 3.0, "guest's_Hirshfeld_moment_μB": 2.53, "highest_filled_level": {"over_the_film's_valence_edge_eV": 3.02, "share_on_the_guest": 0.78}, "lowest_empty_level": {"over_the_film's_valence_edge_eV": 5.35, "share_on_the_guest": 0.73}, "atoms_within_3.6_Å_of_the_guest_xyz": "O -3.14 1.76 -0.10"}, "cell 2": {"from_its_crystal_eV": 2.14, "film's_bonds_changed": "none", "neighbours_Å": "none (the nearest is O at 3.52)", "guest's_Bader_charge_e": 0.1, "cell's_moment_μB": 3.0, "guest's_Hirshfeld_moment_μB": 2.61, "highest_filled_level": {"over_the_film's_valence_edge_eV": 2.84, "share_on_the_guest": 0.82}, "lowest_empty_level": {"over_the_film's_valence_edge_eV": 5.12, "share_on_the_guest": 0.77}, "atoms_within_3.6_Å_of_the_guest_xyz": "O -0.55 -3.48 0.03"}}}, "+1": {"mean_from_its_crystal_eV": {"r²SCAN": 2.71, "r²SCAN+rVV10": 2.52, "PBEsol": 3.07}, "mean_from_the_free_atom_eV": {"r²SCAN": 0.43, "r²SCAN+rVV10": -0.02, "PBEsol": 0.17, "HSE06": 0.33, "DD-PBE0": 0.04}, "r²SCAN_lowest_sites": {"cell 1": {"from_its_crystal_eV": 2.7, "charge_correction_in_that_eV": 0.43, "film's_bonds_changed": "none", "neighbours_Å": "O 2.56, O 2.60", "guest's_Bader_charge_e": 0.86, "cell's_moment_μB": 2.0, "guest's_Hirshfeld_moment_μB": 1.68, "highest_filled_level": {"over_the_film's_valence_edge_eV": 1.1, "share_on_the_guest": 0.77}, "lowest_empty_level": {"over_the_film's_valence_edge_eV": 3.19, "share_on_the_guest": 0.73}, "atoms_within_3.6_Å_of_the_guest_xyz": "O -1.29 1.96 -1.02; O 1.08 -2.21 0.86; O -2.44 1.69 1.27; O 1.07 2.60 -1.73; O 0.48 -2.99 -1.50; Si 0.36 -3.44 0.04; O -1.99 -1.22 -2.61; Si -0.44 2.62 -2.28; Si 2.45 -1.89 1.71; O 3.35 -0.98 0.73; Si -2.59 2.47 -0.14"}, "cell 2": {"from_its_crystal_eV": 2.71, "charge_correction_in_that_eV": 0.44, "film's_bonds_changed": "none", "neighbours_Å": "O 2.48, O 2.48", "guest's_Bader_charge_e": 0.85, "cell's_moment_μB": 2.0, "guest's_Hirshfeld_moment_μB": 1.68, "highest_filled_level": {"over_the_film's_valence_edge_eV": 1.4, "share_on_the_guest": 0.73}, "lowest_empty_level": {"over_the_film's_valence_edge_eV": 3.18, "share_on_the_guest": 0.78}, "atoms_within_3.6_Å_of_the_guest_xyz": "O -0.90 -0.49 2.26; O 0.37 0.45 -2.42; O 2.73 0.30 -1.45; O 1.39 0.48 2.88; O -2.22 0.34 -2.42; O -3.13 -0.68 0.97; Si 0.36 -0.68 3.31; Si -0.98 1.00 -3.20; Si 1.96 0.56 -2.85; Si -2.56 -0.42 2.44"}}}, "+2": {"mean_from_its_crystal_eV": {"r²SCAN": 4.43, "r²SCAN+rVV10": 4.17, "PBEsol": 4.48}, "mean_from_the_free_atom_eV": {"r²SCAN": 2.15, "r²SCAN+rVV10": 1.62, "PBEsol": 1.57, "HSE06": 1.79, "DD-PBE0": 1.38}, "r²SCAN_lowest_sites": {"cell 1": {"from_its_crystal_eV": 4.65, "charge_correction_in_that_eV": 1.71, "film's_bonds_changed": "none", "neighbours_Å": "O 2.42, O 2.46, O 2.53", "guest's_Bader_charge_e": 1.52, "cell's_moment_μB": 1.0, "guest's_Hirshfeld_moment_μB": 0.85, "highest_filled_level": {"over_the_film's_valence_edge_eV": -0.84, "share_on_the_guest": 0.75}, "lowest_empty_level": {"over_the_film's_valence_edge_eV": 1.09, "share_on_the_guest": 0.76}, "atoms_within_3.6_Å_of_the_guest_xyz": "O -2.21 -0.89 -0.41; O 0.95 -2.27 -0.04; O -1.96 1.51 -0.53; O 2.66 -0.94 0.68; O -0.31 3.08 0.61; B 2.32 -2.19 0.31; Si -3.22 0.44 -0.63; Si -2.22 -2.43 -1.10; O 2.82 1.44 1.46; O -1.39 -2.11 -2.44; Si -1.57 3.13 -0.41; O 0.25 2.08 -2.83"}, "cell 2": {"from_its_crystal_eV": 4.22, "charge_correction_in_that_eV": 1.65, "film's_bonds_changed": "none", "neighbours_Å": "O 2.39, O 2.41, O 2.59, O 2.71", "guest's_Bader_charge_e": 1.53, "cell's_moment_μB": 1.0, "guest's_Hirshfeld_moment_μB": 0.79, "highest_filled_level": {"over_the_film's_valence_edge_eV": -0.18, "share_on_the_guest": 0.69}, "lowest_empty_level": {"over_the_film's_valence_edge_eV": 1.65, "share_on_the_guest": 0.69}, "atoms_within_3.6_Å_of_the_guest_xyz": "O -2.04 -0.25 1.22; O 0.55 -1.26 1.99; O -2.39 -0.02 -1.01; O 2.26 1.39 0.57; O 1.55 1.59 -1.93; B -2.95 0.11 0.24; O 0.20 -3.15 0.35; O 1.35 0.76 2.88; B 1.12 -0.55 3.08; Si 2.27 2.43 -0.72; B -2.25 -0.18 2.65; Si 0.91 -2.91 1.76"}}}, "+3": {"mean_from_its_crystal_eV": {"r²SCAN": 7.87, "r²SCAN+rVV10": 7.53, "PBEsol": 7.5}, "mean_from_the_free_atom_eV": {"r²SCAN": 5.59, "r²SCAN+rVV10": 4.98, "PBEsol": 4.6, "HSE06": 4.94, "DD-PBE0": 4.45}, "r²SCAN_lowest_sites": {"cell 1": {"from_its_crystal_eV": 8.27, "charge_correction_in_that_eV": 3.81, "film's_bonds_changed": "none", "neighbours_Å": "O 2.31, O 2.41, O 2.53, O 2.57, O 2.58, O 2.62", "guest's_Bader_charge_e": 2.13, "cell's_moment_μB": 0, "lowest_empty_level": {"over_the_film's_valence_edge_eV": -0.23, "share_on_the_guest": 0.61}, "atoms_within_3.6_Å_of_the_guest_xyz": "O -1.14 -1.71 -1.05; O -2.14 -0.66 0.88; O 1.13 -1.99 1.08; O 0.24 2.09 -1.47; O -1.81 1.71 0.69; O 1.57 0.03 -2.10; Si -2.12 -2.21 0.28; Si 1.75 1.69 -2.09; Si -3.13 0.70 0.76; B 2.49 -1.91 1.59; O -1.17 -3.17 1.11; O 2.82 -0.71 2.08"}, "cell 2": {"from_its_crystal_eV": 7.46, "charge_correction_in_that_eV": 3.74, "film's_bonds_changed": "none", "neighbours_Å": "O 2.25, O 2.29, O 2.47, O 2.53, O 2.64", "guest's_Bader_charge_e": 2.15, "cell's_moment_μB": 0, "lowest_empty_level": {"over_the_film's_valence_edge_eV": 0.38, "share_on_the_guest": 0.56}, "atoms_within_3.6_Å_of_the_guest_xyz": "O -1.86 0.56 1.14; O 0.41 -0.81 2.10; O 0.13 -2.44 0.34; O 1.64 1.79 0.71; O -2.36 0.42 -1.10; B -2.85 0.70 0.14; O 1.37 2.06 -1.89; Si 0.78 -2.46 1.86; O 0.94 -1.32 -2.97; B 0.92 -0.11 3.26; B -2.30 0.61 2.57; Si 2.02 2.82 -0.60; O -0.61 -2.79 -2.06; O 1.02 1.22 3.14"}}}}, "run_times": ["the guest's starting places, by geometry alone, 2 runs: 7 to 8 s each on 4 vCPUs (AMD EPYC 9755).", "relaxations with a learned potential, and not DFT, 20 runs (111 atoms): 3 to 23 s each on one shared H100.", "relaxations at each charge, in r²SCAN at the searches' cutoff, in our DFT code, 2 runs (111 atoms): 258 to 310 s each on one H100.", "single points in r²SCAN, then r²SCAN+rVV10, then PBEsol, with the search for lower states, in our DFT code, 12 runs (110 to 111 atoms): 58 to 827 s each on 8 vCPUs (AMD EPYC, AMD EPYC 9755).", "single points in HSE06, then DD-PBE0, with the search for lower states, in our DFT code, 2 runs (110 atoms): 16 to 19 s each on one H200.", "single points in HSE06, then DD-PBE0, with the search for lower states, in our DFT code, 10 runs (111 atoms): 15 to 44 s each on one H100.", "relaxations of the film with the guest taken out, in r²SCAN at the searches' cutoff, in our DFT code, 2 runs (110 atoms): 466 to 576 s each on 4 vCPUs (AMD EPYC 9755).", "single points in r²SCAN, with the search for lower states, in our DFT code (110 atoms): 39 s on 8 vCPUs (AMD EPYC 9755).", "the free atom in r²SCAN, in our DFT code (1 atoms): 50 s on 8 vCPUs (AMD EPYC).", "the free atom in r²SCAN+rVV10, in our DFT code (1 atoms): 84 s on 8 vCPUs (AMD EPYC).", "the free atom in PBEsol, in our DFT code (1 atoms): 26 s on 8 vCPUs (AMD EPYC).", "the free atom in HSE06, in our DFT code (1 atoms): 40 s on 8 vCPUs (AMD EPYC).", "the free atom in DD-PBE0, in our DFT code (1 atoms): 46 s on 8 vCPUs (AMD EPYC).", "the guest's own crystal, relaxed in r²SCAN, in our DFT code (2 atoms): 26 s on 8 vCPUs (AMD EPYC).", "the guest's own crystal, relaxed in r²SCAN+rVV10, in our DFT code (2 atoms): 35 s on 8 vCPUs (AMD EPYC).", "the guest's own crystal, relaxed in PBEsol, in our DFT code (2 atoms): 16 s on 8 vCPUs (AMD EPYC)."]}